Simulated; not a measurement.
{"formula": "CeNi4Cd", "space_group": "F-43m", "property": "Bader charges", "method": {"name": "r²SCAN, with Bader's analysis of the density", "program": "our DFT code", "known_error": "In our tests on over 100 crystals, our DFT code's and VASP's mean charges of an element differed by 0.01 e in the median, and by about 0.3 e at most, in perchlorates, where our DFT code's match a calculation with all the electrons."}, "notes": ["A Bader charge is not an oxidation state: in a salt it's usually smaller, and in an alloy it also counts how the atoms share the space.", "Our own script averages the atoms' charges, and gives any maximum of the density on a bond between two like atoms of a non-metal or metalloid to those atoms.", "Electrons between the atoms, as in an electride, count as an atom's unless the density has a maximum there.", "The remaining notes are on the crystal's structure and ground state.", "r²SCAN leaves the 4f electron of trivalent Ce at the Fermi level, which can make an insulator a metal. A partly filled 4f shell has several states in r²SCAN, and a calculation can end in one that is up to 0.1 eV per atom above the lowest."], "caution": "The crystal's structure or ground state is in some doubt; see the notes after the results.", "structure": {"cell": {"a": 7.007}, "sites": [["Ce", "4a", 0, 0, 0], ["Ni", "16e", 0.6238, 0.6238, 0.6238], ["Cd", "4c", 0.25, 0.25, 0.25]], "relaxed_in": "r²SCAN", "starting_structure": "a measured one from the Crystallography Open Database"}, "values": {"mean_charges_e": {"Ce": 1.32, "Ni": -0.36, "Cd": 0.11}, "mean_basin_volumes_Å3": {"Ce": 17.5, "Ni": 13.0, "Cd": 16.6}}, "ground_state": {"method": "r²SCAN", "program": "our DFT code", "energy_above_hull_meV_per_atom": 0, "magnetic_order": "ferrimagnetic", "kind_of_order_is_decided_in_this_method": false}, "notes_on_the_results": {"notes": ["The remaining notes are on the crystal's structure and ground state.", "DFT often gives a metal weak moments that the real one lacks, so this one's may not be real."]}, "run_times": {"this_property": ["Our DFT code, r²SCAN single point with Bader charges (6 atoms, 1,024 k-points, spin-polarised): 88 s on 4 vCPUs (AMD EPYC)."]}}